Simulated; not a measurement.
{"formula": "RbNaZn2P2", "space_group": "P-3m1", "property": "point defect", "of": {"defect": "Rb vacancy"}, "method": {"name": "HSE06 supercell at one k-point, with the atoms held where r²SCAN left them after a search in PBEsol, and corrected for its size", "program": "VASP 6.6.1, with our DFT code for the band gap and the permittivities, and pydefect 0.10.1 for the correction"}, "notes": ["Charges from +1 to −1 were calculated, in a supercell of 54 atoms whose images lie 11.9 Å apart. There, at one mean-value k-point, away from Γ, VASP relaxed five defect structures with PBEsol, and then, with r²SCAN, the best at each charge that the defect held. A relaxation stops, often at its first step in the second functional, once it is predicted to gain under 4 meV more in the first or 8 meV in the second, and that gain is counted. One that runs out of steps may have up to 50 meV left. The size correction (after Kumagai and Oba) uses a static permittivity of 8.8 to 13.1 by axis.", "A shallow level's depth isn't the hybrid's own, since the model takes its mass and permittivity from the study in r²SCAN.", "The remaining notes are on the crystal's structure and ground state.", "The gap in r²SCAN is typically 20 to 30% too narrow, by our tests."], "caution": "Some of these results are doubtful; see the notes after them.", "structure": {"cell": {"a": 4.046, "c": 9.678}, "sites": [["Rb", "1a", 0, 0, 0], ["Na", "1b", 0, 0, 0.5], ["Zn", "2d", "1/3", "2/3", 0.2854], ["P", "2d", "1/3", "2/3", 0.7206]], "relaxed_in": "r²SCAN", "starting_structure": "a calculated one from the Open Quantum Materials Database"}, "values": {"host_band_gap_eV": 1.61, "stable_charges": [0, -1], "transition_levels": [{"charges": "0/-1", "above_valence_band_eV": 0.04, "below_conduction_band_eV": 1.57, "kind": "shallow acceptor"}]}, "ground_state": {"method": "r²SCAN", "program": "our DFT code", "energy_above_hull_meV_per_atom": 0, "magnetic_order": "none"}, "notes_on_the_results": {"notes": ["VASP then ran HSE06 on two of the defect's structures and on the perfect cell, with the atoms held. Those are the states that were stable in r²SCAN or might become so, and the hybrid hasn't tested any other charge. The valence-band top is the perfect cell's highest level, moved by r²SCAN's step from its k-point to the true top, and the gap of 1.6 eV is HSE06's by our DFT code.", "As the Fermi level rises through the gap, the defect's charge goes from 0 to −1. (0/−1) is shallow: no deeper state of its hole was found, and a hydrogen-like model with a calculated band mass of 0.43 free-electron masses binds it by roughly 0.045 eV. No positive state was found to be stable in the gap.", "Counting from the valence-band top, the study from r²SCAN's energies, in the same gap, has (0/−1) shallow, about 0.045 eV from the valence-band top by a hydrogen-like model.", "At a charge of −1, its 6 nearest P (at first 3.57 Å away) move about 0.1 Å outwards, its 6 nearest Zn (at first 3.62 Å away) move by under 0.05 Å on average, and its 6 nearest Rb (at first 4.05 Å away) move about 0.15 Å inwards.", "In HSE06 some of the charge is in a band at a charge of 0, so that state is left out.", "These further numbers aren't settled. A state at a charge of 0 isn't counted, since some of the charge is in a band. If it is counted, then by HSE06's own states, at 0 and −1, (0/−1) lies 0.19 eV inside the valence band. The energy of so spread a hole depends on the cell. At its one k-point, the perfect crystal's highest filled level lies 0.45 eV below the valence-band top, and the hole gains up to 0.11 eV by exchange with itself."], "on_the_method": {"known_error": "This sort of defect wasn't checked systematically, but donors' levels deeper than 0.1 eV were 0.3 eV from measured ones on average, and anion vacancies' 0.5 eV."}}, "run_times": {"this_property": ["Our DFT code, r²SCAN single point (6 atoms, 72 k-points): 6 s on 4 vCPUs (Intel Xeon).", "Our DFT code, HSE06 single point with band energies (6 atoms, 144 k-points, bands at 4 k-points): 75 s on 16 vCPUs (Intel Xeon).", "Our DFT code, r²SCAN single point with band energies (6 atoms, 144 k-points, bands at 4 k-points): 6 s on 4 vCPUs (Intel Xeon).", "Our DFT code, r²SCAN DFPT Γ-point phonons, permittivity and Born charges with their ground state (6 atoms, 243 k-points, 576-point k-mesh for the density and further k-points of its own for the field's response): 56 s on 16 vCPUs (Intel Xeon).", "pydefect, finite-size charge corrections, 6 runs: 2 to 3 s each on 4 vCPUs (AMD EPYC), summing to 14 s.", "Its runs, timed or not, include those on the perfect crystal, and the semilocal search for the defect's structures."]}}